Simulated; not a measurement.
{"formula": "C11H12Cl2N2OS", "space_group": "P-1", "property": "effective masses", "method": {"name": "r²SCAN+rVV10 without spin–orbit coupling or phonons, as the bare bands' conductivity masses, averaged over each edge's carriers at 300 K", "program": "The DFT code and BoltzTraP2 26.3.1"}, "notes": ["A carrier's mass is the harmonic mean over directions.", "The distance to the next band is the least at one k-point, among the states within 0.1 eV of the edge.", "A density-of-states mass gives the effective density of states at 300 K, and can lie under the conductivity mass where a band isn't parabolic.", "Values are capped at 50 mₑ. A heavier mass is only rough, and the interpolation's noise can make it far too light.", "Coordinates of k are in the reciprocal axes of the conventional cell.", "The remaining notes are on the crystal's structure and ground state.", "In a crystal of molecules, the gap in r²SCAN+rVV10 was typically 35 to 45% narrower than by G₀W₀ in our tests."], "structure": {"cell": {"a": 5.958, "b": 10.877, "c": 11.065, "alpha": 110.42, "beta": 99.83, "gamma": 105.28}, "sites": [["C", "2i", -0.0028, 0.343, 0.0955], ["C", "2i", 0.0411, 0.4847, 0.3264], ["C", "2i", 0.1178, 0.3965, 0.2319], ["C", "2i", 0.1406, 0.2502, 0.5724], ["C", "2i", 0.157, 0.4805, 0.7158], ["C", "2i", 0.2007, 0.6207, 0.9467], ["C", "2i", 0.2785, 0.5326, 0.8519], ["C", "2i", 0.2786, 0.9637, 0.826], ["C", "2i", 0.3491, 0.8457, 0.7387], ["C", "2i", 0.3931, 0.2168, 0.4152], ["C", "2i", 0.4492, 0.101, 0.3174], ["H", "2i", 0.1373, 0.5282, 0.4325], ["H", "2i", 0.1331, 0.9239, 0.8655], ["H", "2i", 0.1631, 0.0659, 0.4536], ["H", "2i", 0.1913, 0.7684, 0.6546], ["H", "2i", 0.2712, 0.3678, 0.2632], ["H", "2i", 0.2163, 0.0184, 0.7683], ["H", "2i", 0.2808, 0.0303, 0.2365], ["H", "2i", 0.3613, 0.4287, 0.5763], ["H", "2i", 0.4302, 0.5031, 0.8841], ["H", "2i", 0.433, 0.0416, 0.9119], ["H", "2i", 0.4057, 0.7896, 0.7963], ["H", "2i", 0.5014, 0.9615, 0.6304], ["O", "2i", 0.48, 0.3405, 0.4357], ["N", "2i", 0.2364, 0.3897, 0.6186], ["N", "2i", 0.2316, 0.172, 0.4793], ["S", "2i", 0.0798, 0.8307, 0.3768], ["Cl", "2i", 0.0979, 0.2335, 0.9809], ["Cl", "2i", 0.3459, 0.682, 0.1159]], "relaxed_in": "r²SCAN+rVV10", "starting_structure": "a measured one from the Crystallography Open Database"}, "values": {"electron_mass_mₑ": 26, "electron_masses_by_direction_mₑ": {"at 12° from a": 11, "at 3° from b": 38, "normal to the ab plane": "over 50"}, "electron_density_of_states_mass_mₑ": 13, "effective_density_of_conduction_states_at_300_K_per_cm3": 1.2e+21, "conduction_bottom_at": "zone-boundary point k = (0.5, −0.5, 0)", "distance_to_the_next_conduction_band_eV": 0.02, "hole_mass_mₑ": 13, "hole_masses_by_direction_mₑ": {"at 4° from [011]": 4.9, "at 24° from the normal to the bc plane": "over 50", "at 10° from [1−11]": "over 50"}, "hole_density_of_states_mass_mₑ": 12, "effective_density_of_valence_states_at_300_K_per_cm3": 9.8e+20, "valence_top_at": "zone-boundary point k = (0, 0.5, 0)", "distance_to_the_next_valence_band_eV": 0.08}, "ground_state": {"method": "r²SCAN+rVV10", "program": "dft", "energy_above_hull_meV_per_atom": 251, "magnetic_order": "none"}, "notes_on_the_results": {"notes": ["Electrons, whose edge lies at the zone-boundary point k = (0.5, −0.5, 0): 11.3 mₑ at 12° from a, 37.7 at 3° from b and 440 normal to the ab plane, with a harmonic mean of 25.6. Their density-of-states mass, with all bands and valleys, is 13.3 mₑ. At the edge's own wavevector, the next band lies 0.06 eV higher. Among the states within 0.1 eV of the edge, that vertical distance falls to about 0.02 eV.", "Holes, whose edge lies at the zone-boundary point k = (0, 0.5, 0): 4.89 mₑ at 4° from [011], 67 at 24° from the normal to the bc plane and 190 at 10° from [1−11], with a harmonic mean of 13.4. Their density-of-states mass, with all bands and valleys, is 11.5 mₑ. At the edge's own wavevector, the next band lies 0.32 eV lower. Among the states within 0.1 eV of the edge, that vertical distance falls to about 0.08 eV.", "The remaining notes are on the crystal's structure and ground state.", "Its volume ends 7% smaller than in the measured structure from which it began. The calculation leaves out thermal and zero-point expansion."], "on_the_method": {"known_error": "We have no test on crystals of molecules or on bands as narrow as its electrons' and holes', whose masses depend strongly on the functional, and whose real carriers often hop as small polarons."}}, "run_times": {"this_property": ["r²SCAN+rVV10 single point with band energies, 6 runs (58 atoms, 24 k-points): from 7 s (bands at 1 k-point) to 73 s (bands at 320 k-points) on 16 vCPUs, summing to 3.9 min.", "BoltzTraP2, band interpolation and Boltzmann transport (58 atoms, 7 bands, 372 irreducible k-points): 6 s on 4 vCPUs (AMD EPYC).", "Together these used 63 vCPU-minutes."]}}